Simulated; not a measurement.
{"formula": "NaSrP", "space_group": "P-62m", "property": "relaxed structure and formation energy", "method": {"name": "r²SCAN+rVV10", "program": "dft", "known_error": "On compounds with a large volume per atom in our tests, it missed measured formation enthalpies by 0.06 eV per atom and volumes by 1.7% on average. Its competing phases and elements may have used any of our builds. Put on one zero, their energies agreed within 0.13 meV per atom in nine of ten, but about one magnetic run in fifty ended in another state."}, "notes": ["A learned potential took the relaxation's first steps, and DFT finished it. No distortion of lower symmetry was looked for, except any that an order of spins or orbitals brings, so the crystal may be unstable against one.", "The hull is built from a list of measured and predicted phases of these elements, in the same method. Most of those were relaxed by a learned potential and then loosely by DFT, which in a few left the potential's cell as it was.", "A label such as P1 counts that element's sites, in the structure's order.", "The formation energy is relative to bcc Na, fcc Sr (ferromagnetic in r²SCAN+rVV10, unlike the real metal; the moments lower that metal by about 8 meV per Sr atom) and black P (measured enthalpies usually start from red P or else from white P, which lies higher).", "The gap in r²SCAN+rVV10 is typically 20 to 30% too narrow, by our tests."], "values": {"formation_energy_eV_per_atom": -0.997, "energy_above_hull_meV_per_atom": 0, "cohesive_energy_eV_per_atom": 3.21, "band_gap_eV": 1.75, "gap_is_direct": true, "least_direct_gap_eV": 1.75, "density_g_per_cm3": 3.13, "volume_Å3_per_atom": 25.05, "magnetic_order": "none", "dimensions_of_bonding": 3, "is_polar": false, "nearest_neighbours_Å": {"Na–P": 2.9, "Sr–P": 3.17}, "neighbours": {"Na": "4 P (2 at 2.90 and 2 at 2.96 Å) [NaP₄ tetrahedron, angles 96 to 115°]", "Sr": "5 P (1 at 3.17 and 4 at 3.20 Å) [SrP₅ square pyramid]", "P1": "6 Na at 2.90 Å and 3 Sr at 3.17 Å [PNa₆Sr₃ tricapped trigonal prism]", "P2": "3 Na at 2.96 Å and 6 Sr at 3.20 Å [PNa₃Sr₆ tricapped trigonal prism]"}, "shortest_distances_of_other_pairs_Å": {"Na–Na": 3.19, "Na–Sr": 3.44, "Sr–Sr": 3.98}, "lowest_mixture_of_other_formulas": [{"formula": "Sr3P2", "space_group": "I-42d", "share_of_atoms": 0.556, "formation_energy_eV_per_atom": -1.271, "structure_is_from": "the Materials Project"}, {"formula": "Na3P", "space_group": "P6_3/mmc", "share_of_atoms": 0.444, "formation_energy_eV_per_atom": -0.464, "structure_is_from": "the Materials Project"}], "energy_above_that_mixture_meV_per_atom": -85}, "structure": {"cell": {"a": 7.631, "c": 4.47}, "sites": [["Na", "3f", 0.2417, 0, 0], ["Sr", "3g", 0.5848, 0, 0.5], ["P", "1b", 0, 0, 0.5], ["P", "2c", "1/3", "2/3", 0]], "relaxed_in": "r²SCAN+rVV10", "before_relaxation": {"source": "a calculated one from the Materials Project", "space_group": "P-62m", "cell": {"a": 7.665, "c": 4.486}, "sites": [["Na", "3f", 0.2417, 0, 0], ["Sr", "3g", 0.5852, 0, 0.5], ["P", "1b", 0, 0, 0.5], ["P", "2c", "1/3", "2/3", 0]]}}, "notes_on_the_results": {"notes": ["Through its 4 P, Na shares edges with 2 Na and 6 Sr, and corners with 10 Na (Na–P–Na 101 to 143°) and 6 Sr. Through its 5 P, Sr shares edges with 6 Na and 6 Sr, and corners with 6 Na and 10 Sr (Sr–P–Sr 120 to 138°).", "Learned potentials relaxed some other structures of this formula and put them higher, and DFT didn't calculate them. The nearest is in space group P6_3/mmc, and is estimated to lie about 90 meV per atom higher.", "The relaxed crystal is itself among the listed phases, one from the Materials Project, and the Materials Project or the COD lists a sample in its space group.", "No moments survive from a start with parallel spins.", "The band gap is direct, at Γ."]}, "run_times": {"relaxation_and_ground_state": ["r²SCAN+rVV10 single point, 2 runs (9 atoms): 7 s (225 k-points) and 9 s (45 k-points, spin-polarised) on 4 vCPUs (AMD EPYC).", "r²SCAN+rVV10 relaxation (9 atoms, 45 k-points, 5 steps): 10 s on 4 vCPUs (AMD EPYC).", "r²SCAN+rVV10 single point with band energies, 2 runs (9 atoms, 45 k-points): 6 s (bands at 3 k-points) and 10 s (bands at 47 k-points) on 4 vCPUs (AMD EPYC).", "Together these used 2.8 vCPU-minutes."]}}